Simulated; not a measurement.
{"formula": "Mn2P4O13", "space_group": "C222_1", "property": "orbital make-up of the electronic states", "method": {"name": "r²SCAN+U (U = 1.7 eV on Mn), with Löwdin's projections of the states", "program": "our DFT code", "known_error": "In our tests on eleven compounds of Cr to Ni, VASP's U, which acts on other orbitals than our DFT code's, gave the d states 1 to 9 points more of the valence edge, in one made the lowest empty state another band's, and moved the d states' centre up by up to 0.4 eV and the anion's p down by up to 0.6 in the five where those were compared, while another choice of orbitals often changes a share by 10 to 60% of itself."}, "notes": ["Our DFT code projects the states on free atoms' orbitals, made orthogonal by Löwdin's method, and our own script averages over energy, so counts and shares are approximate.", "A shell's centre is the mean energy of the middle 80% of its filled states, over all its element's atoms, and its marks are the means around their 10% and 90% points. Its count includes its share of the bonds, so a formally empty shell has one too.", "Energies are from the valence-band top, and states are counted down to −12 eV. A shell may have gaps between its marks, so its centre is a mean and needn't be a level. Weight in a distant band can pull a mark far out, and the centre too.", "The U lowers the filled states of the shell that it acts on and raises the empty ones, so these figures depend on its size.", "The shares of the highest filled and the lowest empty state are means over any states that are degenerate with them. Those within 0.3 eV can differ, since a flatter band nearby can outweigh that state.", "The rest of the states lies in shells that aren't named, such as most elements' outer s, or in no orbital, as between the atoms. Most metals' empty p shells aren't projected on, so their neighbours' counts and shares take in part of that weight.", "The remaining notes are on the crystal's structure and ground state.", "In our tests on oxides, the gap in r²SCAN with a U missed measured ones by 0.5 eV on average, and was about as often too wide as too narrow.", "r²SCAN+U can choose the wrong magnetic order, or give one to a crystal that really has none."], "caution": "Some of these results are doubtful; see the notes after them.", "structure": {"cell": {"a": 6.969, "b": 15.646, "c": 8.225}, "sites": [["Mn", "8c", 0.219, 0.1458, 0.127], ["P", "8c", 0.2238, 0.4399, 0.2773], ["P", "8c", 0.2124, 0.3403, 0.9861], ["O", "4b", 0, 0.4401, 0.25], ["O", "8c", 0.0225, 0.3657, 0.9191], ["O", "8c", 0.1359, 0.1643, 0.3516], ["O", "8c", 0.2046, 0.0823, 0.601], ["O", "8c", 0.2082, 0.0267, 0.1756], ["O", "8c", 0.2125, 0.1291, 0.8917], ["O", "8c", 0.2178, 0.2645, 0.1004]], "relaxed_in": "r²SCAN+U (U = 1.7 eV on Mn)", "starting_structure": "a calculated one from the Materials Project"}, "values": {"filled_shells": {"Mn 3d": {"electrons_per_atom": 4.8, "centre_eV": -3.42, "lower_mark_eV": -6.2, "upper_mark_eV": -0.9}, "P 3p": {"electrons_per_atom": 1.1, "centre_eV": -6.0, "lower_mark_eV": -10.2, "upper_mark_eV": -2.3}, "O 2p": {"electrons_per_atom": 5.0, "centre_eV": -3.43, "lower_mark_eV": -7.6, "upper_mark_eV": -0.8}}, "shares_within_0.3_eV_of_the_valence_band_top_percent": {"O 2p": 80, "Mn 3d": 17, "P 3p": 1, "the rest": 3}, "shares_within_0.3_eV_of_the_conduction_band_bottom_percent": {"Mn 3d": 58, "O 2p": 31, "P 3p": 2, "the rest": 10}, "shares_of_the_highest_filled_state_percent": {"O 2p": 74, "Mn 3d": 22, "P 3p": 1, "the rest": 3}, "shares_of_the_lowest_empty_state_percent": {"Mn 3d": 57, "O 2p": 30, "P 3p": 2, "the rest": 11}}, "ground_state": {"method": "r²SCAN+U", "program": "our DFT code", "energy_above_hull_meV_per_atom": 40, "magnetic_order": "antiferromagnetic"}, "notes_on_the_results": {"notes": ["What a shell has below the lowest energy that is counted, as in the 2s bands of N, O and F, is left out, so its count can be short. That limit may run through a band here, so the marks and centres of P 3p may depend on it.", "The remaining notes are on the crystal's structure and ground state.", "Another structure of this formula, one from the Materials Project in space group P2_1/c, lies 30 meV per atom below the crystal.", "The electrons with a U may settle in several states, and this is the lowest that a search found in this cell."]}, "run_times": {"this_property": ["Our DFT code, r²SCAN+U single point with density of states (76 atoms, 36 k-points, 224-point k-mesh for the density of states, spin-polarised): 11 min on 16 vCPUs (AMD EPYC)."]}}